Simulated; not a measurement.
{"formula": "Mg2FeV3O11", "space_group": "P-1", "property": "refractive index and optical absorption", "method": {"name": "r²SCAN+U by independent particles, moved to HSE06's gap, without excitons, local fields, phonons or spin–orbit coupling", "program": "dft", "known_error": "We have no test on magnets, and in our tests on 54 other crystals with direct gaps over 1.2 eV, it missed the refractive index measured below the gap by 3% on average."}, "notes": ["In a magnet one shift for all transitions is crude, and those within an ion's own shell, which colour many such crystals, are missing.", "The onsets share the error of HSE06's gap. In our tests on 44 magnetic insulators of 3d metals, HSE06 missed the measured gap, mostly an edge of absorption, by 0.7 eV on average, and was usually too wide.", "The remaining notes are on the crystal's structure and ground state.", "In our tests on oxides, the gap in r²SCAN with a U missed measured ones by 0.5 eV on average, and was about as often too wide as too narrow.", "r²SCAN+U can choose the wrong magnetic order, or give one to a crystal that really has none."], "values": {"refractive_index_at_long_wavelengths": 2.08, "electronic_permittivity": 4.34, "refractive_index_at_589_nm": 2.16, "refractive_index_at_589_nm_by_polarisation": {"at 27° from a": 2.13, "at 37° from c": 2.16, "at 6° from b": 2.2}, "birefringence_at_long_wavelengths": 0.063, "birefringence_at_589_nm": 0.072, "abbe_number": 18, "onset_of_direct_absorption_at_1_per_μm_eV": 3.5, "onset_above_band_gap_eV": 0.02, "onset_of_direct_absorption_at_10_per_μm_eV": 4.19, "direct_absorption_at_589_nm_per_μm": 0, "efficiency_of_an_ideal_solar_cell_0.5_μm_thick_by_direct_absorption_percent": 0.9}, "structure": {"cell": {"a": 6.415, "b": 6.788, "c": 10.089, "alpha": 97.62, "beta": 103.17, "gamma": 101.53}, "sites": [["Mg", "2i", 0.1703, 0.3765, 0.3368], ["Mg", "2i", 0.3054, 0.327, 0.9962], ["Fe", "2i", 0.2438, 0.9961, 0.7279], ["V", "2i", 0.2667, 0.8299, 0.0325], ["V", "2i", 0.3016, 0.9265, 0.3747], ["V", "2i", 0.3324, 0.5091, 0.7039], ["O", "2i", 0.0069, 0.7341, 0.0164], ["O", "2i", 0.0961, 0.0566, 0.3327], ["O", "2i", 0.1657, 0.6901, 0.71], ["O", "2i", 0.1894, 0.6842, 0.3468], ["O", "2i", 0.2604, 0.2918, 0.7734], ["O", "2i", 0.2874, 0.019, 0.9319], ["O", "2i", 0.3054, 0.4263, 0.5392], ["O", "2i", 0.37, 0.9963, 0.5648], ["O", "2i", 0.3687, 0.6282, 0.9827], ["O", "2i", 0.3913, 0.3787, 0.2213], ["O", "2i", 0.3996, 0.9413, 0.2085]], "relaxed_in": "r²SCAN+U (U = 2.5 eV on Fe and 1 eV on V)", "starting_structure": "a calculated one from the Open Quantum Materials Database"}, "ground_state": {"method": "r²SCAN+U", "program": "dft", "energy_above_hull_meV_per_atom": 4, "magnetic_order": "antiferromagnetic"}, "notes_on_the_results": {"notes": ["Every transition is moved up by 1.03 eV, which makes the least direct gap 3.49 eV, as in HSE06. The band gap in HSE06 is 3.47 eV, and without phonons nothing is absorbed between the two.", "The transition across r²SCAN+U's least direct gap is weak: its Kane energy 2|p|²/m is 0.09 eV, as a mean over polarisations. The first transition at that point whose mean Kane energy is 1 eV or more lies 1.67 eV higher.", "Some polarisation reaches 1 per μm at 3.49 eV, and at 3.83 eV all of them do, a spread of 0.34 eV. The first polarisation lies at 47° from c and the last at 40° from c, 45° apart. In between, the strongest absorption falls back to 0.61 per μm, at 3.76 eV.", "Up to 10 eV, the mean ε₂, smoothed by 0.1 eV, has peaks of 5.7 at 5.6 eV and 5.1 at 8.3 eV."]}, "run_times": {"this_property": ["HSE06 single point with band energies (68 atoms, 8 k-points, bands at 1 k-point, spin-polarised): 80 s on 32 vCPUs (AMD EPYC).", "r²SCAN+U single point with independent-particle optics (68 atoms, 60 k-points, 546 bands, k·p interpolation between the k-points, spin-polarised): 7.1 min on 16 vCPUs (AMD EPYC).", "r²SCAN+U single point with independent-particle optics (68 atoms, 60 k-points, 1 k-point for the optics, 172 empty bands, spin-polarised): 10 min on 16 vCPUs (AMD EPYC).", "Together these used 5.3 vCPU-hours."]}}